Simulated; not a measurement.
{"formula": "LaMnN2", "space_group": "P1", "property": "refractive index and optical absorption", "method": {"name": "r²SCAN by independent particles, moved to HSE06's gap, without excitons, local fields, phonons or spin–orbit coupling", "program": "dft", "known_error": "We have no test on magnets, and in our tests on 54 other crystals with direct gaps over 1.2 eV, it missed the refractive index measured below the gap by 3% on average."}, "notes": ["HSE06 can hold up moments and open a false gap in a compound that is really a metal, as many with one d electron or a mixed valence are.", "The onsets share the error of HSE06's gap. In our tests on 44 magnetic insulators of 3d metals, HSE06 missed the measured gap, mostly an edge of absorption, by 0.7 eV on average, and was usually too wide.", "The remaining notes are on the crystal's structure and ground state.", "r²SCAN can choose the wrong magnetic order, or give one to a crystal that really has none."], "caution": "Some of these results are doubtful; see the notes after them.", "structure": {"cell": {"a": 5.552, "b": 5.556, "c": 6.54, "alpha": 89.52, "beta": 89.47, "gamma": 62.27}, "sites": [["La", "1a", 0, 0, 0], ["La", "1a", 0.3133, 0.334, 0.6733], ["La", "1a", 0.6661, 0.6887, 0.3305], ["Mn", "1a", 0.0703, 0.929, 0.4997], ["Mn", "1a", 0.2615, 0.3426, 0.1702], ["Mn", "1a", 0.6614, 0.7386, 0.8319], ["N", "1a", 0.0717, 0.2194, 0.3844], ["N", "1a", 0.1887, 0.6722, 0.31], ["N", "1a", 0.3228, 0.7999, 0.6989], ["N", "1a", 0.5382, 0.0186, 0.0497], ["N", "1a", 0.7775, 0.9306, 0.6174], ["N", "1a", 0.9824, 0.4577, 0.954]], "relaxed_in": "r²SCAN", "starting_structure": "a calculated one from the Alexandria database"}, "values": {"refractive_index_at_long_wavelengths": 3.63, "electronic_permittivity": 13.2, "refractive_index_at_589_nm": 3.58, "refractive_index_at_589_nm_by_polarisation": {"at 47° from b": 3.51, "at 43° from c": 3.53, "another way at 47° from b": 3.75}, "birefringence_at_long_wavelengths": 0.51, "birefringence_at_589_nm": 0.248, "abbe_number": null, "onset_of_direct_absorption_at_1_per_μm_eV": 1.18, "onset_above_band_gap_eV": 0.15, "onset_of_direct_absorption_at_10_per_μm_eV": 1.33, "direct_absorption_at_589_nm_per_μm": 31, "efficiency_of_an_ideal_solar_cell_0.5_μm_thick_by_direct_absorption_percent": 28.0}, "ground_state": {"method": "r²SCAN", "program": "dft", "energy_above_hull_meV_per_atom": 29, "magnetic_order": "antiferromagnetic"}, "notes_on_the_results": {"notes": ["Every transition is moved up by 0.67 eV, which makes the least direct gap 1.10 eV, as in HSE06. The band gap in HSE06 is 1.03 eV, and without phonons nothing is absorbed between the two.", "The transition across r²SCAN's least direct gap is weak: its Kane energy 2|p|²/m is 0.02 eV, as a mean over polarisations. No transition at that point up to 3.0 eV higher has a mean Kane energy of 1 eV.", "Some polarisation reaches 1 per μm at 1.14 eV, and at 1.26 eV all of them do, a spread of 0.12 eV. The first polarisation lies at 25° from c and the last at 37° from a, 84° apart.", "Up to 8 eV, the mean ε₂, smoothed by 0.1 eV, has peaks of 12 at 1.7 eV, 12 at 2.6 eV and 6.9 at 6.8 eV.", "Light of 589 nm lies above the direct gap, so the index there is the real part of a complex one, which we haven't tested and which can change fast with the wavelength. The mean index doesn't rise from 656 nm to 486, where it is 3.67 and 3.51, so it has no Abbe number.", "Sunlight (AM1.5G) offers 46.9 mA/cm² above the band gap of 1.03 eV, of which a film 500 nm thick on a mirror, with no reflection at its front, absorbs 41.6 by direct transitions. With only the radiative loss of a perfect absorber with that gap, a film's efficiency would be 28.0%. That is as uncertain as the absorption near the edge.", "The shift exceeds the gap that it corrects, so the strength of the absorption near the edge is uncertain. Where that absorption is strong, the index is uncertain too, even at long wavelengths. In a magnet one shift for all transitions is crude, and those within an ion's own shell, which colour many such crystals, are missing. r²SCAN misplaces the f levels of La, so the transitions from or to them are unreliable.", "The remaining notes are on the crystal's structure and ground state.", "The crystal's structure is within 0.1 Å of space group C2.", "The crystal's relaxation began in space group P3_121 with 12 atoms in the primitive cell, and didn't keep that symmetry.", "The crystal lies 29 meV per atom above another structure of this formula, one from our own calculations in space group Pmmn.", "Against the structure on which the magnetic orders were first compared, the lowest one's relaxation strains the crystal by up to 2.7% and shifts atoms by up to 0.18 Å.", "Without a U, the gap in r²SCAN of a compound with moments on an open d shell can be several times too narrow."]}, "run_times": {"this_property": ["HSE06 single point with band energies (24 atoms, 24 k-points, bands at 7 k-points, spin-polarised): 2.5 min on 16 vCPUs (AMD EPYC).", "r²SCAN single point with independent-particle optics (24 atoms, 120 k-points, 285 bands, k·p interpolation between the k-points, spin-polarised): 5.2 min on 16 vCPUs (AMD EPYC).", "r²SCAN single point with independent-particle optics (24 atoms, 120 k-points, 1 k-point for the optics, 130 empty bands, spin-polarised): 3.8 min on 16 vCPUs (AMD EPYC).", "Together these used 3.1 vCPU-hours."]}}